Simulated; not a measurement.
{"series": "TaH2Cp2* (Cp is cyclopentadienyl, C5H5), on the clean faces of conductors", "what_changes": "the face", "about": "These values are gathered from the members' own records, and the series may have further members that aren't given here. A pair of members is compared in the methods that have both. The methods disagree on it if two put it in opposite orders, each by more than any stated margin, and it's otherwise too close to tell if one is within that margin. Signs are counted likewise. A percentage is null where the mean size is within the margin. Agreement between methods doesn't show that they're right.", "quantities": [{"quantity": "the energy of Ta(solid) + 10 CH4(g) → TaH2Cp2* + 14 H2(g), in eV", "methods_and_checks": ["Plane-wave PAW DFT. rev-vdW-DF2 made the structures and vibrations, from starts that learned potentials proposed, and r²SCAN+rVV10, optB88-vdW and RPBE are single points on those structures. optB88-vdW is close kin to rev-vdW-DF2, so their agreement shows little, and RPBE has no dispersion, so it binds large fragments too weakly. A star marks what is adsorbed. Each fragment is alone in its cell on a clean face, where a film that grows is crowded and rough. Energies are electronic, with no zero-point energy unless they say so. Against 9 binding energies of H, O and small molecules on Ru, Rh and Ir, derived from measurements, the mean absolute error was 0.33 eV (29% of the mean size) in rev-vdW-DF2, 0.49 (43%) in r²SCAN+rVV10, 0.33 (29%) in optB88-vdW and 0.29 (25%) in RPBE. In rev-vdW-DF2, all of them were too strong. RPBE's error is mostly that of NH₃ and two alkanes, which it binds too weakly or not at all. In rev-vdW-DF2, 7 differences between them of over 0.2 eV (0.61 on average) were 25% off, and 100% had the right sign. So rev-vdW-DF2 missed our pass mark (0.2 eV and 25%, with differences under 50% off and 85% right in sign). Trends between faces are barely tested. No measured case had a halogen, a precursor or a large ligand, or was on Mo or a compound. In all 26 whole reactions that were checked against tabulated enthalpies (of metal halides, carbonyls and RuO₄), all four methods put the way from the gaseous precursor to the film too far uphill, by a mean 1.6 to 1.9 eV a molecule (47% to 57% of the mean size). Their spread doesn't show this error, and how it's shared among the steps is unknown."], "members": [{"member": "TaSi₂(10-12)", "rev-vdW-DF2": 8.92, "r²SCAN+rVV10": 9.99, "optB88-vdW": 8.87, "RPBE": 11.72}, {"member": "ε-TaN(10-11)", "note": "It has a ring that lies on the slab, and holds its Ta by only one carbon, so it's well on the way to splitting.", "rev-vdW-DF2": 7.06, "r²SCAN+rVV10": 7.91, "optB88-vdW": 7.0, "RPBE": 10.87}], "agreement": {"margin": 0.05, "all methods but RPBE": {"on_each_member's_sign": {"agree": 2, "disagree": 0}, "on_each_pair's_order": {"agree": 1, "disagree": 0}}, "all methods": {"on_each_member's_sign": {"agree": 2, "disagree": 0}, "on_each_pair's_order": {"agree": 1, "disagree": 0}}, "r²SCAN+rVV10 against rev-vdW-DF2": {"on_each_member's_sign": {"agree": 2, "disagree": 0}, "on_each_pair's_order": {"agree": 1, "disagree": 0}, "mean_difference": 0.96, "mean_absolute_difference_as_percent_of_the_mean_size": 12.0, "mean_absolute_difference_in_changes_between_members_as_percent_of_their_mean_size": 11.8}, "optB88-vdW against rev-vdW-DF2": {"on_each_member's_sign": {"agree": 2, "disagree": 0}, "on_each_pair's_order": {"agree": 1, "disagree": 0}, "mean_difference": -0.055, "mean_absolute_difference_as_percent_of_the_mean_size": 0.7, "mean_absolute_difference_in_changes_between_members_as_percent_of_their_mean_size": 0.5}, "RPBE against rev-vdW-DF2": {"on_each_member's_sign": {"agree": 2, "disagree": 0}, "on_each_pair's_order": {"agree": 1, "disagree": 0}, "mean_difference": 3.31, "mean_absolute_difference_as_percent_of_the_mean_size": 41.4, "mean_absolute_difference_in_changes_between_members_as_percent_of_their_mean_size": 54.3}}}]}